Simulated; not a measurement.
{"formula": "HfZr3O8", "space_group": "P1", "property": "point defect", "of": {"defect": "Al on Zr's site", "site": ["Zr", "1a", 0.534, 0.9992, 0.501]}, "method": {"name": "HSE06 supercell at one k-point, with the atoms relaxed from where r²SCAN left them after a search in PBEsol, and corrected for its size, with r²SCAN's changes of energy in a larger supercell of 192 atoms", "program": "VASP 6.6.1, with our DFT code for the band gap and the permittivities, and pydefect 0.10.1 for the correction", "known_error": "Only two deep acceptors' levels were checked, which were 0.06 and 0.13 eV deeper than measured; those tests had no larger supercell and no relaxation in the hybrid."}, "notes": ["This Al has no valence electron left to give once the defect's charge is −1, so at +1 the further holes are on the host's atoms, some of which may have formed a new bond. Only the nearest neighbours are listed, so longer bonds may be left out. An element's sites are numbered in the order in which the structure lists them.", "The remaining notes are on the crystal's structure and ground state.", "The gap in r²SCAN is typically 20 to 30% too narrow, by our tests."], "caution": "Some of these results are doubtful; see the notes after them.", "structure": {"cell": {"a": 5.062, "b": 5.088, "c": 5.276, "alpha": 89.92, "beta": 89.98, "gamma": 89.85}, "sites": [["Hf", "1a", 0, 0, 0], ["Zr", "1a", 0.0015, 0.4996, 0.5627], ["Zr", "1a", 0.534, 0.9992, 0.501], ["Zr", "1a", 0.5339, 0.4999, 0.0624], ["O", "1a", 0.1996, 0.8585, 0.6688], ["O", "1a", 0.2, 0.3551, 0.8999], ["O", "1a", 0.3337, 0.8597, 0.1672], ["O", "1a", 0.3392, 0.361, 0.4006], ["O", "1a", 0.732, 0.7508, 0.8025], ["O", "1a", 0.7329, 0.2495, 0.7626], ["O", "1a", 0.8059, 0.7519, 0.3005], ["O", "1a", 0.807, 0.2502, 0.261]], "relaxed_in": "r²SCAN", "starting_structure": "an ordered model of a disordered alloy, made by putting other elements into a structure from the Materials Project or the Crystallography Open Database and relaxing it with the learned potential PET-OMat"}, "values": {"host_band_gap_eV": 5.56, "stable_charges": [1, -1], "transition_levels": [{"charges": "+1/-1", "above_valence_band_eV": 1.38, "below_conduction_band_eV": 4.18}]}, "ground_state": {"method": "r²SCAN", "program": "our DFT code", "energy_above_hull_meV_per_atom": 18, "magnetic_order": "none"}, "notes_on_the_results": {"notes": ["Charges from +1 to −1 were calculated, in a supercell of 96 atoms whose images lie 10.6 Å apart. There, at one mean-value k-point, away from Γ, VASP relaxed 72 defect structures with PBEsol, and then, with r²SCAN, the best at each charge that the defect held. A relaxation stops, often at its first step in the second functional, once it is predicted to gain under 4 meV more in the first or 8 meV in the second, and that gain is counted. One that runs out of steps may have up to 50 meV left. The size correction (after Kumagai and Oba) uses a static permittivity of 21 to 27 by axis. Each of three sites of Zr had its own search through the charges. The numbers here are for the site Zr2, on which the defect costs least in r²SCAN, to within 0.05 eV, at a charge of +1.", "VASP then relaxed the perfect cell and three of the defect's structures in HSE06, on the same lattice. The perfect cell's atoms moved by up to 0.02 Å, which gained 0.04 eV, and the defect's structures were given the same moves beforehand. The valence-band top is the perfect cell's highest level, moved by r²SCAN's step from its k-point to the true top. The gap of 5.56 eV is HSE06's by our DFT code on r²SCAN's structure, plus the 0.02 eV by which relaxing widened it at the cell's k-point. These values leave out spin–orbit coupling, which hardly changes the ground state's gap.", "With r²SCAN, VASP also relaxed the states that are stable or nearly so in a larger supercell, of 192 atoms whose images lie 14.3 Å apart, and corrected them likewise. That changed their energies by −0.01 eV at +1, +0.01 eV at 0 and +0.02 eV at −1. HSE06 wasn't run in that cell, and its energies at those charges are given the same changes.", "As the Fermi level rises through the gap, the defect's charge goes from +1 to −1. (+1/−1) lies 1.38 eV above the valence-band top and 4.18 eV below the conduction-band bottom. It takes more than one electron at once (negative U), and there the charge 0 lies 0.31 eV higher.", "Counting from the valence-band top, the study from r²SCAN's energies, in HSE06's gap of 5.54 eV on r²SCAN's structure, has (+1/−1) at 1.23 eV.", "At a charge of −1, it has 6 O at 1.90 to 2.17 Å, where Zr had 7 O at 2.04 to 2.28 Å (of which 1 O is now 2.85 Å away). At a charge of +1, it has 6 O at 1.84 to 2.25 Å, where Zr had 7 O at 2.04 to 2.28 Å (of which 1 O is now 2.77 Å away), and lies 0.5 Å off the site, and one O atom has moved 1.1 Å off its site.", "The defect's own relaxation in HSE06 gained 0.04 eV at +1, 0.06 eV at 0 and 0.01 eV at −1.", "The following capture's numbers are only for information, and aren't settled, since one of its two states isn't counted as stable. At a charge of 0 the defect can capture an electron from the conduction-band bottom, which frees 4.49 eV. The atoms then move, by 3.1 amu^½ Å in mass-weighted distance, and give 1.62 eV to phonons, so the emission peaks at 2.87 eV. Of that relaxation, 0.35 eV is the correction for the cell's size, mostly for the ions' polarisation beyond it. The motion and its forces are only those within the cell. By the forces that set off that motion, the phonons' mean energy is 53 meV, and so the Huang–Rhys factor is 31. That makes the band 0.69 eV wide at half its height in the cold, and 0.79 eV at 300 K. The two states' parabolas cross 1.3 eV up, which is the classical barrier to capture without light. Any error in HSE06's gap passes into these energies. This capture is at the level (0/−1), 1.06 eV above the valence-band top and 4.49 eV below the conduction-band bottom. That isn't among the levels above, since the state at a charge of 0 misses being stable by 0.31 eV where it comes nearest. In that state, with one unpaired electron and 72% of the atoms' spin on one O, it has 6 O at 1.91 to 2.00 Å, where Zr had 7 O at 2.04 to 2.28 Å (of which 1 O is now 2.88 Å away), and lies 0.3 Å off the site.", "The levels on the other sites are only for information, and are from r²SCAN's energies in the first supercell, counted from HSE06's valence-band top. On Zr1 it costs 0.03 eV less in mid-gap, and has (+1/−1) at 1.15 eV. On Zr3 it costs 0.02 eV less in mid-gap, and has (+1/−1) at 1.18 eV.", "HSE06 often makes so wide a gap too narrow, by a few tenths of an eV or, in the widest, by over 2 eV, so levels may lie further from one edge or both than is given, and one just inside the true gap may be missed."]}, "run_times": {"this_property": ["Our DFT code, r²SCAN single point (12 atoms, 72 k-points): 7 s on 4 vCPUs (AMD EPYC 9R45).", "Our DFT code, HSE06 single point with band energies (12 atoms, 36 k-points, bands at 8 k-points): 76 s on 16 vCPUs (AMD EPYC).", "Our DFT code, r²SCAN single point with band energies (12 atoms, 128 k-points, bands at 4 k-points): 14 s on 4 vCPUs (Intel Xeon 6975P-C).", "Our DFT code, r²SCAN DFPT Γ-point phonons, permittivity and Born charges with their ground state (12 atoms, 72 k-points, further k-points of its own for the field's response): 3.4 min on 4 vCPUs (Intel Xeon Platinum 8259CL).", "pydefect, finite-size charge corrections, 75 runs: 2 to 3 s each on 4 vCPUs, summing to 3.1 min.", "Its runs, timed or not, include those on the perfect crystal, and the semilocal search for the defect's structures."]}}